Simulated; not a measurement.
{"formula": "RbGaSnTe3", "space_group": "Cmcm", "property": "orbital make-up of the electronic states", "method": {"name": "r²SCAN+rVV10, with Löwdin's projections of the states", "program": "our DFT code", "known_error": "In our tests on 61 crystals, our DFT code and VASP agreed within 0.05 eV on a centre and 1 point on a share nine times in ten, but another choice of orbitals often changes a share by 10 to 60% of itself, and typically moves a centre by 0.1 eV, or by 0.3 for an early metal's d and 0.7 for a metal's p."}, "notes": ["Our DFT code projects the states on free atoms' orbitals, made orthogonal by Löwdin's method, and our own script averages over energy, so counts and shares are approximate.", "A shell's centre is the mean energy of the middle 80% of its filled states, over all its element's atoms, and its marks are the means around their 10% and 90% points. Its count includes its share of the bonds, so a formally empty shell has one too.", "Energies are from the Fermi level, and states are counted down to −17 eV. A shell may have gaps between its marks, so its centre is a mean and needn't be a level. Weight in a distant band can pull a mark far out, and the centre too.", "Densities of states are of both spins, and are converged to about 5%, except beside narrow peaks and in dips. Those at the Fermi level are averaged over about 0.1 eV, so beside a steep edge they take in its tail.", "The empty d shell of Rb isn't projected on, though those of Ca, Sr and Ba are. So the other atoms' figures take in part of that weight, and can read up to about a fifth higher than they would beside one of those three.", "The rest of the states lies in shells that aren't named, such as most elements' outer s, or in no orbital, as between the atoms. Most metals' empty p shells aren't projected on, so their neighbours' counts and shares take in part of that weight.", "These states are calculated without spin–orbit coupling, which would split Rb 4p, Sn 5p and Te 5p."], "structure": {"cell": {"a": 4.455, "b": 15.856, "c": 11.833}, "sites": [["Rb", "4c", 0, 0.2592, 0.25], ["Ga", "4c", 0, 0.5468, 0.25], ["Sn", "4a", 0, 0, 0], ["Te", "4c", 0, 0.9444, 0.25], ["Te", "8f", 0, 0.3669, 0.5627]], "relaxed_in": "r²SCAN+rVV10", "starting_structure": "a calculated one from the Open Quantum Materials Database"}, "values": {"filled_shells": {"Rb 4p": {"electrons_per_atom": 6.0, "centre_eV": -12.01, "lower_mark_eV": -12.3, "upper_mark_eV": -11.6}, "Ga 4s": {"electrons_per_atom": 1.2, "centre_eV": -7.33, "lower_mark_eV": -12.3, "upper_mark_eV": -4.3}, "Ga 4p": {"electrons_per_atom": 1.9, "centre_eV": null, "lower_mark_eV": null, "upper_mark_eV": -2.1}, "Sn 5s": {"electrons_per_atom": 1.9, "centre_eV": -5.96, "lower_mark_eV": -9.2, "upper_mark_eV": -0.7}, "Sn 5p": {"electrons_per_atom": 1.9, "centre_eV": null, "lower_mark_eV": null, "upper_mark_eV": -1.8}, "Te 5s": {"electrons_per_atom": 1.7, "centre_eV": -11.31, "lower_mark_eV": -12.6, "upper_mark_eV": -7.5}, "Te 5p": {"electrons_per_atom": 4.5, "centre_eV": -2.74, "lower_mark_eV": -5.7, "upper_mark_eV": -1.3}}, "states_at_the_fermi_level_per_eV_per_atom": 0.057, "mean_states_per_eV_per_atom_in_ranges_from_the_fermi_level": {"−1.5 to 0 eV": 0.28, "−0.3 to 0 eV": 0.11, "0 to 0.3 eV": 0.034, "0 to 1.5 eV": 0.2}, "shares_at_the_fermi_level_percent": {"Te 5p": 48, "Sn 5s": 19, "Sn 5p": 12, "Ga 4s": 11, "Ga 4p": 6, "the rest": 3}, "states_at_the_fermi_level_per_eV_per_atom_of_its_element": {"Ga 4s": 0.039, "Ga 4p": 0.02, "Sn 5s": 0.063, "Sn 5p": 0.041, "Te 5s": 0.001, "Te 5p": 0.055}}, "ground_state": {"method": "r²SCAN+rVV10", "program": "our DFT code", "energy_above_hull_meV_per_atom": 26, "magnetic_order": "none"}, "notes_on_the_results": {"notes": ["Part of Ga 4p lies far down, among the s bands, which pull its lower mark down to −11.8 eV, and can pull its centre too, which comes out at −5.49 eV, so neither is given as a value.", "Part of Sn 5p lies far down, among the s bands, which pull its lower mark down to −11.2 eV, and can pull its centre too, which comes out at −4.09 eV, so neither is given as a value.", "Within 1.5 eV of the Fermi level the density of states, per eV and atom and averaged over about 0.1 eV, is highest (0.64) at the lower end of that range. Within 1.5 eV of the Fermi level it is lowest (0.032) at +0.15 eV."]}, "run_times": {"this_property": ["Our DFT code, r²SCAN+rVV10 single point with density of states (12 atoms, 192 k-points, 1,350-point k-mesh for the density of states): 1.9 min on 16 vCPUs (Intel Xeon)."]}}